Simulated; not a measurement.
{"formula": "Al2O3", "space_group": "R-3c", "property": "point defect", "of": {"defect": "Sb on Al's site"}, "method": {"name": "HSE06 supercell at one k-point, with the atoms relaxed from where r²SCAN left them after a search in PBEsol, and corrected for its size, with r²SCAN's changes of energy in a larger supercell of 190 atoms", "program": "VASP 6.6.1, with our DFT code for the band gap and the permittivities, and pydefect 0.10.1 for the correction", "known_error": "This sort of defect wasn't checked systematically, but donors' levels deeper than 0.1 eV were 0.3 eV from measured ones on average, and anion vacancies' 0.5 eV; those tests had no larger supercell and no relaxation in the hybrid. This method failed a later check on impurities of many sorts, though it would have passed without the cases in Ge. It missed 11 of 52 measured levels, and we allowed at most a fifth. With each missed one put at a band edge, it was off by 17% of the gap on average, and a guess of mid-gap by 24%. That leaves out 54 more, which it hadn't settled or hadn't been run for. Of the 33 in hosts other than Ge it missed 2, and was off by 9%, against that guess's 24%."}, "notes": ["Charges from +2 to −4 were calculated, in a supercell of 80 atoms whose images lie 9.5 Å apart. There, at one mean-value k-point, away from Γ, VASP relaxed 33 defect structures with PBEsol, and then, with r²SCAN, the best at each charge that the defect held. A relaxation stops, often at its first step in the second functional, once it is predicted to gain under 4 meV more in the first or 8 meV in the second, and that gain is counted. One that runs out of steps may have up to 50 meV left. The size correction (after Kumagai and Oba) uses a static permittivity of 9.3 to 11.3 by axis.", "Only the nearest neighbours are listed, so longer bonds may be left out.", "The remaining notes are on the crystal's structure and ground state.", "The gap in r²SCAN is typically 20 to 30% too narrow, by our tests."], "caution": "Some of these results are doubtful; see the notes after them.", "structure": {"cell": {"a": 4.759, "c": 12.995}, "sites": [["Al", "12c", 0, 0, 0.1481], ["O", "18e", 0.3064, 0, 0.25]], "relaxed_in": "r²SCAN", "starting_structure": "a measured one from the Crystallography Open Database"}, "values": {"host_band_gap_eV": 8.09, "stable_charges": [2, 0, -1, -2], "transition_levels": [{"charges": "+2/0", "above_valence_band_eV": 4.2, "below_conduction_band_eV": 3.89}, {"charges": "0/-1", "above_valence_band_eV": 6.84, "below_conduction_band_eV": 1.26}, {"charges": "-1/-2", "above_valence_band_eV": 6.98, "below_conduction_band_eV": 1.12}]}, "ground_state": {"method": "r²SCAN", "program": "our DFT code", "energy_above_hull_meV_per_atom": 0, "magnetic_order": "none"}, "notes_on_the_results": {"notes": ["VASP then relaxed the perfect cell and seven of the defect's structures in HSE06, on the same lattice. The perfect cell's atoms hardly moved. The valence-band top is the perfect cell's highest level, moved by r²SCAN's step from its k-point to the true top, and the gap of 8.1 eV is HSE06's by our DFT code.", "With r²SCAN, VASP also relaxed the states that are stable or nearly so in a larger supercell, of 190 atoms whose images lie 12.7 Å apart, and corrected them likewise. That changed their energies by −0.02 eV at +2, −0.04 eV at +1, −0.15 eV at 0, −0.22 eV at −1 and −0.37 eV at −2. HSE06 wasn't run in that cell, and its energies at those charges are given the same changes. A still larger cell might move a level by up to as much again, either way.", "As the Fermi level rises through the gap, the defect's charge goes from +2 to 0, then −1, then −2. (+2/0) lies 4.20 eV above the valence-band top and 3.89 eV below the conduction-band bottom. It takes more than one electron at once (negative U), and there the charge +1 lies 0.12 eV higher. (0/−1) lies 6.84 eV above the valence-band top and 1.26 eV below the conduction-band bottom. (−1/−2) lies 6.98 eV above the valence-band top and 1.12 eV below the conduction-band bottom.", "Counting from the valence-band top, the study from r²SCAN's energies, in the same gap, has (+2/0) at 4.23 eV; (0/−1) at 6.98 eV; (−1/−2) at 7.20 eV.", "At a charge of +2, it has 6 O at 1.92 to 1.99 Å, where Al had 6 O at 1.86 to 1.97 Å. At a charge of 0, it has 6 O at 2.09 to 2.23 Å, where Al had 6 O at 1.86 to 1.97 Å, and lies 0.3 Å off the site. At a charge of −1, with one unpaired electron and 65% of the atoms' spin on one Sb, it has 3 O at 2.07 Å, where Al had 6 O at 1.86 to 1.97 Å (of which 3 O are now 2.58 Å away), and lies 0.6 Å off the site. At a charge of −2, it has 3 O at 2.08 Å, where Al had 6 O at 1.86 to 1.97 Å (of which 3 O are now 2.77 Å away), and lies 0.8 Å off the site.", "The defect's own relaxation in HSE06 gained 0.00 eV at +2, 0.00 eV at +1, 0.01 eV at 0, 0.01 eV at −1, 0.01 eV at −2, 0.01 eV at −3 and 0.03 eV at −4.", "The following capture's numbers are only for information, and aren't settled, since one of its two states isn't counted as stable. At a charge of 0 the defect can capture a hole from the valence-band top, which frees 4.08 eV. The atoms then move, by 2.0 amu^½ Å in mass-weighted distance, and give 1.33 eV to phonons, so the emission peaks at 2.75 eV. Of that relaxation, 0.48 eV is the correction for the cell's size, mostly for the ions' polarisation beyond it. The motion and its forces are only those within the cell. By the forces that set off that motion, the phonons' mean energy is 79 meV, and so the Huang–Rhys factor is 17. That makes the band 0.76 eV wide at half its height in the cold, and 0.80 eV at 300 K. The two states' parabolas cross 1.4 eV up, which is the classical barrier to capture without light. Any error in HSE06's gap passes into these energies. This capture is at the level (+1/0), 4.08 eV above the valence-band top and 4.02 eV below the conduction-band bottom. That isn't among the levels above, since the state at a charge of +1 misses being stable by 0.12 eV where it comes nearest. In that state, with one unpaired electron and 81% of the atoms' spin on one Sb and three O, it has 6 O at 2.02 to 2.10 Å, where Al had 6 O at 1.86 to 1.97 Å.", "The charge −1 is stable by only 0.07 eV, which is within this method's error, so it may not be stable at all. HSE06 often makes so wide a gap too narrow, by a few tenths of an eV or, in the widest, by over 2 eV, so levels may lie further from one edge or both than is given, and one just inside the true gap may be missed.", "The functionals r²SCAN and HSE06 agree that this defect can turn positive (a donor level) or negative (an acceptor level), and that it is stable at a charge of +2, 0, −1 and −2. A level counts here however deep it is, and needn't dope the crystal. Further charges may be stable in r²SCAN. Of the levels that can be compared, (−1/−2) differs most: r²SCAN and HSE06 put it 89% and 86% of the way up their gaps, and differ by 3% of the gap. These results aren't independent: the hybrid starts from r²SCAN's structures and spins and tries no other charge, and r²SCAN takes HSE06's band edges. The defect wasn't calculated in DD-RSH-CAM.", "Across a series of dopants on Al's site in this crystal, r²SCAN, HSE06 and DD-RSH-CAM agree on the trend of the levels that all three give as values. Among 5 dopants, 13 pairs of those levels have the same charges and lie at least 5% of the gap apart in some functional, and all three put 13 of these pairs in the same order. That leaves out any level that one of them doesn't settle, on which they may agree less. On whether a dopant can turn positive, negative, both or neither anywhere in the gap, they agree for 6 of the 6 whose stable charges all three give."]}, "run_times": {"this_property": ["Our DFT code, r²SCAN single point (10 atoms, 100 k-points): 6 s on 4 vCPUs (Intel Xeon).", "Our DFT code, HSE06 single point with band energies (10 atoms, 4×4×4 k-mesh, bands at 1 k-point): 9 s on 16 vCPUs (AMD EPYC).", "Our DFT code, r²SCAN single point with band energies (10 atoms, 6×6×6 k-mesh, bands at 4 k-points): 5 s on 4 vCPUs (Intel Xeon).", "Our DFT code, r²SCAN DFPT Γ-point phonons, permittivity and Born charges with their ground state (10 atoms, 100 k-points, further k-points of its own for the field's response): 9 s on 16 vCPUs (AMD EPYC).", "pydefect, finite-size charge corrections, 44 runs: 2 to 4 s each on 4 vCPUs, summing to 2.1 min.", "Its runs, timed or not, include those on the perfect crystal, and the semilocal search for the defect's structures."]}}